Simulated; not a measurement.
{"formula": "Na5WO4N", "space_group": "Cmc2_1", "property": "dielectric response", "method": {"name": "r²SCAN perturbation theory, at 0 K", "program": "dft", "known_error": "In our tests against measurements, in r²SCAN, electronic permittivities under 5, in transition metals' compounds, were typically 10% off (4 crystals), and static ones under 20 were 4% off (85, mostly measured at room temperature)."}, "notes": ["The indices and the reflectance, at normal incidence, hold well below the gap and above the vibrations, and the polarisability is by Clausius and Mossotti's relation. A single permittivity is a mean over directions, and the single index and the reflectance follow from the mean electronic permittivity. The principal indices are listed lowest first, and the birefringence is their spread.", "Tensors have x along a and y in the plane of a and b, and a Born tensor is that of the atom at its site's listed position, with a row for each direction of the field. An element's sites are numbered in the structure's order.", "The listed frequencies are harmonic, at Γ and transverse, with each degenerate set given once. Stability away from Γ wasn't calculated.", "The static permittivity is for a cell that keeps its shape, so it leaves out any part from a piezoelectric strain.", "The values leave out spin–orbit coupling.", "The remaining notes are on the crystal's structure and ground state.", "In a wide-gap oxide of Ti, V, Nb, Ta, Mo or W, the gap in r²SCAN is typically 0 to 15% below the measured edge of absorption, by our tests."], "structure": {"cell": {"a": 9.808, "b": 5.758, "c": 10.557}, "sites": [["Na", "4a", 0, 0.0878, 0], ["Na", "8b", 0.1848, 0.1511, 0.2308], ["Na", "8b", 0.1919, 0.4816, 0.4799], ["W", "4a", 0, 0.2906, 0.7156], ["O", "8b", 0.1354, 0.2221, 0.8459], ["O", "8b", 0.1366, 0.1691, 0.6012], ["N", "4a", 0, 0.4057, 0.1859]], "relaxed_in": "r²SCAN", "starting_structure": "a calculated one from the Materials Project"}, "values": {"static_permittivity": 9.19, "electronic_permittivity": 3.0, "ionic_permittivity": 6.19, "refractive_index": 1.73, "principal_refractive_indices": [1.719, 1.734, 1.739], "birefringence": 0.02, "reflectance_below_the_gap": 0.072, "electronic_polarisability_Å3_per_formula_unit": 14.2, "static_permittivity_tensor": [[9.42, 0, 0], [0, 7.32, 0], [0, 0, 10.8]], "electronic_permittivity_tensor": [[3.01, 0, 0], [0, 3.02, 0], [0, 0, 2.96]], "born_charges_e": [{"site": "Na1", "mean": 1.01, "tensor": [[0.71, 0, 0], [0, 1.13, 0], [0, -0.14, 1.2]]}, {"site": "Na2", "mean": 1.0, "tensor": [[1.14, 0.17, 0], [-0.04, 1.15, -0.04], [-0.02, 0, 0.71]]}, {"site": "Na3", "mean": 1.12, "tensor": [[1.15, -0.02, -0.03], [0.02, 0.91, -0.1], [-0.05, -0.04, 1.29]]}, {"site": "W", "mean": 4.0, "tensor": [[4.74, 0, 0], [0, 2.86, 0.18], [0, 0.16, 4.41]]}, {"site": "O1", "mean": -1.87, "tensor": [[-2.2, 0.42, -0.86], [0.41, -1.08, 0.27], [-0.87, 0.39, -2.32]]}, {"site": "O2", "mean": -1.87, "tensor": [[-2.27, 0.6, 0.76], [0.62, -1.38, -0.59], [0.76, -0.62, -1.96]]}, {"site": "N", "mean": -1.77, "tensor": [[-1.09, 0, 0], [0, -3.18, -0.43], [0, -0.34, -1.03]]}], "infrared_active_frequencies_cm-1": [77, 95, 97, 102, 106, 124, 145, 153, 154, 167, 169, 172, 184, 187, 199, 212, 215, 233, 237, 240, 244, 261, 262, 278, 287, 294, 310, 311, 328, 343, 358, 363, 394, 398, 413, 416, 420, 436, 510, 517, 522, 545, 568, 663, 690, 691, 931, 935], "permittivity_that_each_adds": [0.17, 0.38, 0.6, 0.01, 0.9, 0.61, 0.0, 0.31, 0.39, 0.03, 0.1, 0.0, 0.05, 0.06, 0.01, 0.06, 0.03, 0.02, 0.05, 0.08, 0.0, 0.02, 0.22, 0.02, 0.02, 0.01, 0.0, 0.01, 0.1, 0.0, 0.03, 0.04, 0.27, 0.41, 0.0, 0.12, 0.26, 0.02, 0.04, 0.01, 0.01, 0.3, 0.25, 0.02, 0.0, 0.1, 0.0, 0.07], "other_optical_frequencies_cm-1": [62, 105, 142, 160, 211, 230, 252, 260, 288, 323, 342, 395, 414, 514, 569], "highest_polar_longitudinal_frequency_cm-1": 971}, "ground_state": {"method": "r²SCAN", "program": "dft", "energy_above_hull_meV_per_atom": 0, "magnetic_order": "none"}, "notes_on_the_results": {"notes": ["Of the 6.19 that the ions add to the mean permittivity, 0.90 comes from the vibration at 106 cm⁻¹ (kinetic energy 86% Na), 0.61 from that at 124 cm⁻¹ (85% Na) and 0.60 from that at 97 cm⁻¹ (41% Na, 34% W and 15% O). The lowest vibration that adds 0.1 or more is at 77 cm⁻¹ (45% Na, 32% W and 14% O), and adds 0.17. The polar vibrations' mean frequency, weighted by what each adds and taken over inverse squares, is 141 cm⁻¹.", "The lowest optical vibration's kinetic energy is 56% W, 23% Na and 14% O, and the highest one's 88% N."]}, "run_times": {"this_property": ["r²SCAN DFPT Γ-point phonons, permittivity and Born charges with their ground state (22 atoms, 32 k-points, further k-points of its own for the field's response): 43 s on 16 vCPUs (AMD EPYC)."]}}